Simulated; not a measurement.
{"formula": "SiC", "space_group": "P3m1", "property": "electronic permittivity and Born charges", "method": {"name": "HSE06 perturbation theory, with the ions held, on the structure from r²SCAN", "program": "our DFT code", "known_error": "In our tests of HSE06 on 19 crystals without moments, the electronic permittivity was typically 2% from the measured one, and at worst 35% too low."}, "notes": ["Those differ slightly, which adds to the error of any difference between the runs, and can by itself fail a check.", "The indices and the reflectance, at normal incidence, hold well below the gap and above the vibrations, and the polarisability is by Clausius and Mossotti's relation. A single permittivity is a mean over directions, and the single index and the reflectance follow from the mean electronic permittivity. The principal indices are listed lowest first, and the birefringence is their spread.", "Tensors have x along a and y in the plane of a and b, and a Born tensor is that of the atom at its site's listed position, with a row for each direction of the field. An element's sites are numbered in the structure's order.", "The structure's stability wasn't tested in HSE06.", "The remaining notes are on the crystal's structure and ground state.", "The gap in r²SCAN is typically 20 to 30% too narrow, by our tests."], "caution": "Some of these results are doubtful; see the notes after them.", "values": {"electronic_permittivity": 6.43, "refractive_index": 2.54, "principal_refractive_indices": [2.52, 2.52, 2.566], "birefringence": 0.046, "reflectance_below_the_gap": 0.189, "electronic_polarisability_Å3_per_formula_unit": 3.18, "electronic_permittivity_tensor": [[6.35, 0, 0], [0, 6.35, 0], [0, 0, 6.59]], "born_charges_e": [{"site": "Si1", "mean": 2.75, "tensor": [[2.73, 0, 0], [0, 2.73, 0], [0, 0, 2.8]]}, {"site": "Si2", "mean": 2.78, "tensor": [[2.71, 0, 0], [0, 2.71, 0], [0, 0, 2.91]]}, {"site": "Si3", "mean": 2.78, "tensor": [[2.71, 0, 0], [0, 2.71, 0], [0, 0, 2.92]]}, {"site": "Si4", "mean": 2.77, "tensor": [[2.71, 0, 0], [0, 2.71, 0], [0, 0, 2.91]]}, {"site": "Si5", "mean": 2.68, "tensor": [[2.7, 0, 0], [0, 2.7, 0], [0, 0, 2.65]]}, {"site": "Si6", "mean": 2.69, "tensor": [[2.71, 0, 0], [0, 2.71, 0], [0, 0, 2.64]]}, {"site": "Si7", "mean": 2.68, "tensor": [[2.7, 0, 0], [0, 2.7, 0], [0, 0, 2.64]]}, {"site": "Si8", "mean": 2.69, "tensor": [[2.71, 0, 0], [0, 2.71, 0], [0, 0, 2.65]]}, {"site": "Si9", "mean": 2.75, "tensor": [[2.73, 0, 0], [0, 2.73, 0], [0, 0, 2.8]]}, {"site": "Si10", "mean": 2.77, "tensor": [[2.71, 0, 0], [0, 2.71, 0], [0, 0, 2.9]]}, {"site": "C1", "mean": -2.74, "tensor": [[-2.7, 0, 0], [0, -2.7, 0], [0, 0, -2.83]]}, {"site": "C2", "mean": -2.73, "tensor": [[-2.69, 0, 0], [0, -2.69, 0], [0, 0, -2.81]]}, {"site": "C3", "mean": -2.73, "tensor": [[-2.69, 0, 0], [0, -2.69, 0], [0, 0, -2.81]]}, {"site": "C4", "mean": -2.74, "tensor": [[-2.71, 0, 0], [0, -2.71, 0], [0, 0, -2.78]]}, {"site": "C5", "mean": -2.73, "tensor": [[-2.73, 0, 0], [0, -2.73, 0], [0, 0, -2.74]]}, {"site": "C6", "mean": -2.73, "tensor": [[-2.73, 0, 0], [0, -2.73, 0], [0, 0, -2.74]]}, {"site": "C7", "mean": -2.73, "tensor": [[-2.73, 0, 0], [0, -2.73, 0], [0, 0, -2.74]]}, {"site": "C8", "mean": -2.73, "tensor": [[-2.73, 0, 0], [0, -2.73, 0], [0, 0, -2.75]]}, {"site": "C9", "mean": -2.74, "tensor": [[-2.7, 0, 0], [0, -2.7, 0], [0, 0, -2.83]]}, {"site": "C10", "mean": -2.73, "tensor": [[-2.71, 0, 0], [0, -2.71, 0], [0, 0, -2.78]]}]}, "measured": ["Measured on SiC (phase not stated): electronic permittivity 6.7 (approximate).", "Measured on SiC (α): electronic permittivity 6.7 (from n squared).", "Measured on SiC (4H, P63mc): refractive index 2.7.", "Measured on SiC (phase not stated): refractive index 2.67 (at 589 nm).", "Measured on SiC (6H, P63mc): refractive index 2.77.", "Measured on SiC (hexagonal (synthetic moissanite), P63mc): size of the birefringence 0.043 (single crystal, at 589 nm).", "Measured on SiC (phase not stated): size of the birefringence 0.043 (visible)."], "structure": {"cell": {"a": 3.078, "c": 25.182}, "sites": [["Si", "1a", 0, 0, 0], ["Si", "1a", 0, 0, 0.2001], ["Si", "1a", 0, 0, 0.4001], ["Si", "1a", 0, 0, 0.6002], ["Si", "1b", "1/3", "2/3", 0.1001], ["Si", "1b", "1/3", "2/3", 0.5002], ["Si", "1b", "1/3", "2/3", 0.8001], ["Si", "1c", "2/3", "1/3", 0.3001], ["Si", "1c", "2/3", "1/3", 0.7], ["Si", "1c", "2/3", "1/3", 0.9001], ["C", "1a", 0, 0, 0.075], ["C", "1a", 0, 0, 0.275], ["C", "1a", 0, 0, 0.4751], ["C", "1a", 0, 0, 0.6752], ["C", "1b", "1/3", "2/3", 0.1753], ["C", "1b", "1/3", "2/3", 0.5754], ["C", "1b", "1/3", "2/3", 0.8753], ["C", "1c", "2/3", "1/3", 0.3753], ["C", "1c", "2/3", "1/3", 0.775], ["C", "1c", "2/3", "1/3", 0.9751]], "relaxed_in": "r²SCAN", "starting_structure": "a measured one from the Crystallography Open Database"}, "ground_state": {"method": "r²SCAN", "program": "our DFT code", "energy_above_hull_meV_per_atom": 0, "magnetic_order": "none"}, "notes_on_the_results": {"notes": ["The field's k-mesh was a little too coarse. So HSE06's response is corrected by two thirds of the change that r²SCAN shows from that mesh to a converged one, since HSE06's electronic permittivity changed by about that share in our tests. Uncorrected, the mean electronic permittivity is 6.30.", "The remaining notes are on the crystal's structure and ground state.", "Another structure of this formula is level with the crystal within the error of its estimate. The estimate rests on a stored DFT result in VASP's r²SCAN, shifted by a fit to the scale of our DFT code's r²SCAN. Only the shift depends on a structure that a learned potential relaxed."]}, "run_times": {"this_property": ["Our DFT code, HSE06 single point (20 atoms, 25 k-points): 11 s on 16 vCPUs (AMD EPYC).", "Our DFT code, HSE06 DFPT permittivity and Born charges with their ground state (20 atoms, 25 k-points): 3.6 min on 16 vCPUs (AMD EPYC).", "Our DFT code, r²SCAN DFPT permittivity and Born charges with their ground state (20 atoms, 25 k-points): 15 s on 16 vCPUs (AMD EPYC).", "Our DFT code, r²SCAN DFPT permittivity and Born charges with their ground state (20 atoms, 64 k-points, further k-points of its own for the field's response): 38 s on 16 vCPUs (AMD EPYC).", "Together these used 75 vCPU-minutes."]}}